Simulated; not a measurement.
{"formula": "NiNb2O6", "space_group": "Pbcn", "property": "relaxed structure and ground state", "method": {"name": "AM05", "program": "VASP 6.6.1", "in_general": "The crystal is relaxed with density functional theory in VASP, a plane-wave PAW code, using AM05, a GGA functional, with spin. DFT starts from a learned potential's guess (PET-MAD or PET-OMat) where that lies near the starting structure, and from the starting structure too where the guess goes far. A few collinear magnetic orders are tried wherever a moment survives, and the relaxation keeps the starting symmetry unless such an order lowers it. All this is at 0 K, for perfectly ordered crystals, without zero-point energy, spin–orbit coupling, a Hubbard U or long-range dispersion forces. VASP gives the energies, forces and stresses, and our own optimiser moves the atoms and the cell, with the stress corrected for the finite cutoff."}, "caution": "Some of these results are doubtful; see the notes after them.", "structure": {"cell": {"a": 13.95, "b": 5.656, "c": 4.996}, "sites": [["Ni", "4c", 0, 0.149, 0.25], ["Nb", "8d", 0.1582, 0.3189, 0.7427], ["O", "8d", 0.0769, 0.116, 0.9138], ["O", "8d", 0.0931, 0.3898, 0.4155], ["O", "8d", 0.2438, 0.3777, 0.0731]], "relaxed_in": "AM05", "starting_structure": "a measured one from the Crystallography Open Database", "before_relaxation": {"space_group": "Pbcn", "cell": {"a": 14.032, "b": 5.687, "c": 5.033}, "sites": [["Ni", "4c", 0, 0.1554, 0.25], ["Nb", "8d", 0.1591, 0.319, 0.745], ["O", "8d", 0.079, 0.117, 0.912], ["O", "8d", 0.094, 0.391, 0.425], ["O", "8d", 0.243, 0.378, 0.078]]}}, "values": {"volume_Å3_per_atom": 10.95, "density_g_per_cm3": 5.74, "band_gap_eV": 1.01, "least_direct_gap_eV": 1.04, "magnetic_order": "antiferromagnetic", "net_spin_moment_μB_per_formula_unit": 0.0, "largest_atomic_spin_moment_μB": 1.48}, "measured": ["Measured at an unlisted temperature: a = 14.032 Å, b = 5.687 Å and c = 5.033 Å (Wichmann and Müller-Buschbaum, Zeitschrift für anorganische und allgemeine Chemie, 1983; COD 2002316). The relaxed volume is 1.9% smaller. In the measured cell, the relaxed fractional coordinates put every atom within 0.05 Å of its measured place."], "notes_on_the_results": {"notes": ["Relaxed NiNb₂O₆: space group Pbcn, 36 atoms in the primitive cell, 10.95 Å³ per atom, 5.74 g/cm³", "Neighbours: Ni has 6 O (2 at 2.00, 2 at 2.02 and 2 at 2.06 Å) [NiO₆ octahedron, angles 83 to 97°]. Nb has 6 O at 1.83 to 2.26 Å [NbO₆ octahedron, uneven bonds, angles 77 to 106°]. O1 has 1 Nb at 1.83 Å and 2 Ni at 2.00 and 2.02 Å. O2 has 2 Nb at 1.91 and 2.07 Å and 1 Ni at 2.06 Å. O3 has 3 Nb (1 at 1.96, 1 at 2.06 and 1 at 2.26 Å). The shortest Ni–Ni distance is 3.01 Å, Nb–Nb 3.23 Å and Ni–Nb 3.44 Å.", "Elemental O couldn't be calculated in AM05, so there is no formation energy.", "Magnetism: undecided, since the lowest states are too close to rank with confidence. One has a net moment of 2.0 μB per formula unit, and the results here are for another, which is antiferromagnetic, with no net moment. Spins are parallel out to 5.66 Å, and opposed in all of the Ni–Ni pairs at 7.50 Å and in all at 7.53 Å. The spins form alternating (100) layers, 7.0 Å apart. The moments within atomic spheres, whose radii are about 0.4 of each atom's shortest bond and so grow with it, are Ni ±1.48, O1 ±0.10, O2 ±0.04 μB.", "No state is clearly lower than this one, of those found from 12 collinear starts. On the structure relaxed from parallel spins, rougher runs with fewer k-points give the states these energies in meV per Ni, by the share of Ni–Ni pairs that are opposed: none at 3.01 Å, all at 4.69 Å, none at 5.00 Å and half at 7.50 Å, −1.9; none at 3.01 Å, none at 4.69 Å, none at 5.00 Å and half at 7.50 Å, −0.6; this order (none at 3.01 Å, none at 4.69 Å, none at 5.00 Å and all at 7.50 Å), −0.3; parallel, 0; all at 3.01 Å, all at 4.69 Å, none at 5.00 Å and half at 7.50 Å, +6.2. With the full k-points, and relaxed only where that promised a gain, this state lies 0.2 meV per Ni below parallel spins. Relaxing this order promised next to no gain, so its structure is the one to which the parallel start relaxed. The gap depends on the order: in AM05 and on the same k-points, the other state, with a net moment of 2.0 μB per formula unit, has a gap that is 0.08 eV narrower. In the rougher runs, an opposed order at +8.3 meV per Ni has a gap in AM05 that is 0.13 eV wider than parallel spins'. The list leaves out further states, from +2.9 up.", "Band gap (AM05): 1.01 eV, indirect, from a point near k = (0.17, 0.5, 0.36) to Γ. The least direct gap is 1.04 eV, at a point near k = (0.15, 0, 0.26). Here k is in the reciprocal axes of the conventional cell."]}, "run_times": {"this_calculation": ["The learned potential PET-OMat, first guess at the structure, which DFT may not use (36 atoms): 10 s on 4 vCPUs (AMD EPYC).", "VASP, AM05 single point, 21 runs: from 2.3 min (36 atoms, 12 k-points, spin-polarised, light settings) to 68 min (72 atoms, 36 k-points, spin-polarised) on 32 vCPUs, summing to 5.6 h.", "The learned potential PET-OMat, finite-difference Hessian to precondition DFT's relaxation (36 atoms): 14 s on 4 vCPUs (AMD EPYC).", "VASP, AM05 relaxation (36 atoms, 24 k-points, spin-polarised, 5 steps): 30 min on 32 vCPUs (AMD EPYC).", "VASP, AM05 single point with band energies (36 atoms, 72 k-points, bands at 188 k-points, spin-polarised): 72 min on 32 vCPUs (AMD EPYC).", "Together these used 233 vCPU-hours."]}}